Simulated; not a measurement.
{"formula": "V3Co7", "space_group": "C2/m", "property": "orbital make-up of the electronic states", "method": {"name": "r²SCAN, with Löwdin's projections of the states", "program": "our DFT code", "known_error": "In our tests on 61 crystals, our DFT code and VASP agreed within 0.05 eV on a centre and 1 point on a share nine times in ten, but another choice of orbitals often changes a share by 10 to 60% of itself, and typically moves a centre by 0.1 eV, or by 0.3 for an early metal's d and 0.7 for a metal's p."}, "notes": ["Our DFT code projects the states on free atoms' orbitals, made orthogonal by Löwdin's method, and our own script averages over energy, so counts and shares are approximate.", "A shell's centre is the mean energy of the middle 80% of its filled states, over all its element's atoms, and its marks are the means around their 10% and 90% points. Its count includes its share of the bonds, so a formally empty shell has one too.", "Energies are from the Fermi level, and states are counted down to −12 eV, or −17 for V 3d. A shell may have gaps between its marks, so its centre is a mean and needn't be a level. Weight in a distant band can pull a mark far out, and the centre too.", "Densities of states are of both spins, and are converged to about 5%, except beside narrow peaks and in dips. Those at the Fermi level are averaged over about 0.1 eV, so beside a steep edge they take in its tail.", "The rest of the states lies in shells that aren't named, such as most elements' outer s, or in no orbital, as between the atoms. Most metals' empty p shells aren't projected on, so their neighbours' counts and shares take in part of that weight.", "The remaining notes are on the crystal's structure and ground state.", "r²SCAN puts the magnetic metals Cr, Fe and Co too low in energy beside many of their compounds, so one that has been made can seem unstable, most of all where that element is among its competing phases.", "r²SCAN can give a metal moments that are too large, or that the real one lacks, and can choose the wrong order."], "caution": "The crystal's structure or ground state is in some doubt; see the notes after the results.", "structure": {"cell": {"a": 12.778, "b": 3.567, "c": 4.946, "beta": 103.56}, "sites": [["V", "2a", 0, 0, 0], ["V", "4i", 0.1925, 0, 0.6184], ["Co", "2c", 0, 0, 0.5], ["Co", "4i", 0.2025, 0, 0.1136], ["Co", "4i", 0.4005, 0, 0.6918], ["Co", "4i", 0.4005, 0, 0.1933]], "relaxed_in": "r²SCAN", "starting_structure": "a calculated one from the Alexandria database"}, "values": {"filled_shells": {"V 3d": {"electrons_per_atom": 3.9, "centre_eV": -2.68, "lower_mark_eV": -4.7, "upper_mark_eV": -0.8}, "Co 3d": {"electrons_per_atom": 7.9, "centre_eV": -2.33, "lower_mark_eV": -4.2, "upper_mark_eV": -0.7}}, "states_at_the_fermi_level_per_eV_per_atom": 0.69, "mean_states_per_eV_per_atom_in_ranges_from_the_fermi_level": {"−1.5 to 0 eV": 1.37, "−0.3 to 0 eV": 0.82, "0 to 0.3 eV": 0.65, "0 to 1.5 eV": 1.33}, "shares_at_the_fermi_level_percent": {"Co 3d": 69, "V 3d": 23, "the rest": 8}, "states_at_the_fermi_level_per_eV_per_atom_of_its_element": {"V 3d": 0.52, "Co 3d": 0.69}}, "ground_state": {"method": "r²SCAN", "program": "our DFT code", "energy_above_hull_meV_per_atom": 83, "magnetic_order": "ferrimagnetic", "kind_of_order_is_decided_in_this_method": false}, "notes_on_the_results": {"notes": ["Within 1.5 eV of the Fermi level the density of states, per eV and atom and averaged over about 0.1 eV, is highest (1.94) at +1.05 eV. Within 1.5 eV of the Fermi level it is lowest (0.62) at +0.15 eV.", "The remaining notes are on the crystal's structure and ground state.", "The magnetic order is undecided, since the lowest states are too close to rank with confidence."]}, "run_times": {"this_property": ["Our DFT code, r²SCAN single point with density of states (10 atoms, 800 k-points, 5,054-point k-mesh for the density of states, spin-polarised): 3.4 min on 16 vCPUs (AMD EPYC)."]}}